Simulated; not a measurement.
{"formula": "Be3Mn4Si3O12S", "space_group": "P-43n", "property": "relaxed structure and ground state", "method": {"name": "RPBE", "program": "dft", "in_general": "The crystal is relaxed with density functional theory in a plane-wave PAW code, using RPBE, a GGA functional, with spin. DFT starts from a learned potential's guess (PET-MAD or PET-OMat) where that lies near the starting structure, and from the starting structure too where the guess goes far. A few collinear magnetic orders are tried wherever a moment survives, and the relaxation keeps the starting symmetry unless such an order lowers it. All this is at 0 K, for perfectly ordered crystals, without zero-point energy, spin–orbit coupling, a Hubbard U or long-range dispersion forces."}, "structure": {"cell": {"a": 8.395}, "sites": [["Be", "6c", 0.25, 0.5, 0], ["Mn", "8e", 0.1681, 0.1681, 0.1681], ["Si", "6d", 0.25, 0, 0.5], ["O", "24i", 0.0854, 0.36, 0.6407], ["S", "2a", 0, 0, 0]], "relaxed_in": "RPBE", "starting_structure": "a calculated one from the Materials Project", "before_relaxation": {"space_group": "P-43n", "cell": {"a": 8.387}, "sites": [["Be", "6c", 0.25, 0.5, 0], ["Mn", "8e", 0.1713, 0.1713, 0.1713], ["Si", "6d", 0.25, 0, 0.5], ["O", "24i", 0.0818, 0.3583, 0.6416], ["S", "2a", 0, 0, 0]]}}, "values": {"volume_Å3_per_atom": 12.86, "density_g_per_cm3": 3.12, "formation_energy_eV_per_atom": -2.158, "band_gap_eV": 2.79, "least_direct_gap_eV": 2.82, "magnetic_order": "antiferromagnetic", "net_spin_moment_μB_per_formula_unit": 0.0, "largest_atomic_spin_moment_μB": 4.01}, "notes_on_the_results": {"notes": ["Relaxed Be₃Mn₄Si₃O₁₂S: space group P-43n, 46 atoms in the primitive cell, 12.86 Å³ per atom, 3.12 g/cm³", "Neighbours: Be has 4 O at 1.66 Å [BeO₄ tetrahedron]. Mn has 3 O at 2.10 Å and 1 S at 2.45 Å [MnO₃S tetrahedron, angles 102 to 116°]. Si has 4 O at 1.65 Å [SiO₄ tetrahedron]. O has 1 Si at 1.65 Å, 1 Be at 1.66 Å and 1 Mn at 2.10 Å. S has 4 Mn at 2.45 Å. The shortest Be–Si distance is 2.97 Å, Be–Mn 3.20 Å, Mn–Si 3.20 Å and Mn–Mn 3.99 Å.", "Formation energy: −2.158 eV per atom, from hcp Be (space group P6_3/mmc), α-Mn (space group I-43m, taken as ferrimagnetic, unlike the real metal), Si (space group Fd-3m), O₂ molecules and orthorhombic S₈ (space group Fddd).", "Magnetism: antiferromagnetic, with no net moment. Spins are opposed in 2/3 of the Mn–Mn pairs at 3.99 Å and in 2/3 at 4.63 Å. The spins form alternating (100) layers, 1.4 to 2.8 Å apart. The moments within atomic spheres, whose radii are about 0.4 of each atom's shortest bond and so grow with it, are Mn ±4.01, O ±0.03 μB.", "This is the lowest state found from 22 collinear starts. On the structure relaxed from parallel spins, rougher runs with fewer k-points give the states these energies in meV per Mn, by the share of Mn–Mn pairs that are opposed: this order (2/3 at 4.05 Å, 2/3 at 4.62 Å and 2/3 at 6.25 Å), −40; 2/3 at 4.05 Å, 2/3 at 4.62 Å and 1/3 at 6.25 Å, −40; 2/3 at 4.05 Å, half at 4.62 Å and 2/3 at 6.25 Å, −39; 2/3 at 4.05 Å, half at 4.62 Å and 1/3 at 6.25 Å, −39; parallel, 0. With each relaxed and with the full k-points, this state lies 43 meV per Mn below parallel spins. The list leaves out further states, from −39 up.", "Band gap (RPBE): 2.79 eV, indirect, from M to Γ. The least direct gap is 2.82 eV, at Γ."]}, "run_times": {"this_calculation": ["The learned potential PET-OMat, first guess at the structure, which DFT may not use (46 atoms): 10 s on 4 vCPUs (Intel Xeon).", "RPBE single point, 5 runs (46 atoms, spin-polarised): from 15 s (16 k-points, light settings) to 76 s (3×3×3 k-mesh) on 4 vCPUs, summing to 2.6 min.", "RPBE single point, 21 runs (spin-polarised): from 9 s (46 atoms, 3×3×3 k-mesh, light settings) to 65 s (46 atoms, 5×5×5 k-mesh) on 16 vCPUs, summing to 7.6 min.", "RPBE relaxation, 3 runs (46 atoms, 3×3×3 k-mesh, spin-polarised, 5 steps): 12 to 61 s each on 16 vCPUs, summing to 96 s.", "RPBE single point with band energies, 2 runs (46 atoms, 5×5×5 k-mesh, spin-polarised): 94 s (bands at 39 k-points) and 2.8 min (bands at 71 k-points) on 16 vCPUs.", "Together these used 3.8 vCPU-hours."]}}